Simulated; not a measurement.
{"formula": "SrPtSn2", "space_group": "Immm", "property": "Bader charges", "method": {"name": "r²SCAN, with Bader's analysis of the density", "program": "our DFT code", "known_error": "In our tests on over 100 crystals, our DFT code's and VASP's mean charges of an element differed by 0.01 e in the median, and by about 0.3 e at most, in perchlorates, where our DFT code's match a calculation with all the electrons."}, "notes": ["Sites are numbered by element in the order of the structure's list, and are given only where an element's atoms differ by 0.05 e or more.", "A Bader charge is not an oxidation state: in a salt it's usually smaller, and in an alloy it also counts how the atoms share the space.", "Our own script averages the atoms' charges, and gives any maximum of the density on a bond between two like atoms of a non-metal or metalloid to those atoms.", "Electrons between the atoms, as in an electride, count as an atom's unless the density has a maximum there.", "The values leave out spin–orbit coupling."], "structure": {"cell": {"a": 4.789, "b": 9.664, "c": 17.607}, "sites": [["Sr", "4g", 0, 0.2422, 0], ["Sr", "4i", 0, 0, 0.2049], ["Pt", "8l", 0, 0.2526, 0.3499], ["Sn", "4i", 0, 0, 0.4155], ["Sn", "4j", 0.5, 0, 0.079], ["Sn", "8l", 0, 0.3436, 0.1969]], "relaxed_in": "r²SCAN", "starting_structure": "a calculated one from the Alexandria database"}, "values": {"mean_charges_e": {"Sr": 1.38, "Pt": -1.42, "Sn": 0.02}, "charges_of_unlike_sites_e": {"Sr1": 1.43, "Sr2": 1.34, "Sn1": 0.0, "Sn2": -0.36, "Sn3": 0.22}, "mean_basin_volumes_Å3": {"Sr": 19.4, "Pt": 28.1, "Sn": 27.2}}, "ground_state": {"method": "r²SCAN", "program": "our DFT code", "energy_above_hull_meV_per_atom": 10, "magnetic_order": "none"}, "notes_on_the_results": {"notes": ["The remaining notes are on the crystal's structure and ground state.", "The crystal lies 10 meV per atom above another structure of this formula, one built by analogy with a form of SrNiSn₂, in space group Cmcm."]}, "run_times": {"this_property": ["Our DFT code, r²SCAN single point with Bader charges (16 atoms, 225 k-points): 26 s on 16 vCPUs (Intel Xeon)."]}}